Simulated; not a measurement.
{"formula": "Sc2HfRh5Si2", "space_group": "P4/mbm", "property": "orbital make-up of the electronic states", "method": {"name": "r²SCAN, with Löwdin's projections of the states", "program": "our DFT code", "known_error": "In our tests on 61 crystals, our DFT code and VASP agreed within 0.05 eV on a centre and 1 point on a share nine times in ten, but another choice of orbitals often changes a share by 10 to 60% of itself, and typically moves a centre by 0.1 eV, or by 0.3 for an early metal's d and 0.7 for a metal's p."}, "notes": ["Our DFT code projects the states on free atoms' orbitals, made orthogonal by Löwdin's method, and our own script averages over energy, so counts and shares are approximate.", "A shell's centre is the mean energy of the middle 80% of its filled states, over all its element's atoms, and its marks are the means around their 10% and 90% points. Its count includes its share of the bonds, so a formally empty shell has one too.", "Energies are from the Fermi level, and states are counted down to −12 eV, or −17 for Sc 3d, Hf 5d and Si 3p. A shell may have gaps between its marks, so its centre is a mean and needn't be a level. Weight in a distant band can pull a mark far out, and the centre too.", "Densities of states are of both spins, and are converged to about 5%, except beside narrow peaks and in dips. Those at the Fermi level are averaged over about 0.1 eV, so beside a steep edge they take in its tail.", "The rest of the states lies in shells that aren't named, such as most elements' outer s, or in no orbital, as between the atoms. Most metals' empty p shells aren't projected on, so their neighbours' counts and shares take in part of that weight.", "The d shell of Sc is wide enough to take in part of the neighbours' states, so its weight in the filled states and at the Fermi level can be too high.", "These states are calculated without spin–orbit coupling, which would split Hf 5d."], "values": {"filled_shells": {"Sc 3d": {"electrons_per_atom": 1.7, "centre_eV": -2.62, "lower_mark_eV": -5.8, "upper_mark_eV": -0.6}, "Hf 5d": {"electrons_per_atom": 2.8, "centre_eV": -2.91, "lower_mark_eV": -5.1, "upper_mark_eV": -0.8}, "Rh 4d": {"electrons_per_atom": 8.4, "centre_eV": -3.23, "lower_mark_eV": -5.3, "upper_mark_eV": -1.6}, "Si 3p": {"electrons_per_atom": 2.7, "centre_eV": -4.7, "lower_mark_eV": -6.5, "upper_mark_eV": -1.4}}, "states_at_the_fermi_level_per_eV_per_atom": 0.36, "mean_states_per_eV_per_atom_in_ranges_from_the_fermi_level": {"−1.5 to 0 eV": 0.43, "−0.3 to 0 eV": 0.29, "0 to 0.3 eV": 0.36, "0 to 1.5 eV": 0.73}, "shares_at_the_fermi_level_percent": {"Rh 4d": 35, "Sc 3d": 21, "Si 3p": 12, "Hf 5d": 8, "the rest": 24}, "states_at_the_fermi_level_per_eV_per_atom_of_its_element": {"Sc 3d": 0.37, "Hf 5d": 0.28, "Rh 4d": 0.25, "Si 3p": 0.21}}, "structure": {"cell": {"a": 9.456, "c": 3.498}, "sites": [["Sc", "4g", 0.1725, 0.6725, 0], ["Hf", "2a", 0, 0, 0], ["Rh", "2c", 0, 0.5, 0.5], ["Rh", "8j", 0.0712, 0.2129, 0.5], ["Si", "4g", 0.3752, 0.8752, 0]], "relaxed_in": "r²SCAN", "starting_structure": "a calculated one from the Alexandria database"}, "ground_state": {"method": "r²SCAN", "program": "our DFT code", "energy_above_hull_meV_per_atom": 13, "magnetic_order": "none"}, "notes_on_the_results": {"notes": ["Within 1.5 eV of the Fermi level the density of states, per eV and atom and averaged over about 0.1 eV, is highest (1.21) at +1.20 eV. It stays above half of that from +0.68 to +1.48 eV. Within 1.5 eV of the Fermi level it is lowest (0.24) at −0.25 eV."]}, "run_times": {"this_property": ["Our DFT code, r²SCAN single point with density of states (20 atoms, 160 k-points, 931-point k-mesh for the density of states): 30 s on 16 vCPUs (AMD EPYC)."]}}